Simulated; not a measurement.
{"formula": "Sr8Co8O23", "space_group": "Fmm2", "property": "Bader charges", "method": {"name": "r²SCAN+U (U = 2.3 eV on Co), with Bader's analysis of the density", "program": "our DFT code", "known_error": "In our tests on over 100 crystals, our DFT code's and VASP's mean charges of an element differed by 0.01 e in the median, and by about 0.3 e at most, in perchlorates, where our DFT code's match a calculation with all the electrons."}, "notes": ["Sites are numbered by element in the order of the structure's list, and are given only where an element's atoms differ by 0.05 e or more.", "A Bader charge is not an oxidation state: in a salt it's usually smaller, and in an alloy it also counts how the atoms share the space.", "Our own script averages the atoms' charges, and gives any maximum of the density on a bond between two like atoms of a non-metal or metalloid to those atoms.", "Electrons between the atoms, as in an electride, count as an atom's unless the density has a maximum there.", "The remaining notes are on the crystal's structure and ground state.", "r²SCAN+U can choose the wrong magnetic order, or give one to a crystal that really has none.", "With a U, an order of the d orbitals can distort a crystal far more than it really does."], "caution": "The crystal's structure or ground state is in some doubt; see the notes after the results.", "structure": {"cell": {"a": 15.398, "b": 15.497, "c": 7.647}, "sites": [["Sr", "16e", 0.1236, 0.1242, 0], ["Sr", "16e", 0.1279, 0.1294, 0.4988], ["Co", "4a", 0, 0, 0.2487], ["Co", "4a", 0, 0, 0.7526], ["Co", "8b", 0.25, 0.25, 0.2492], ["Co", "8c", 0, 0.2479, 0.2472], ["Co", "8d", 0.2494, 0, 0.2514], ["O", "4a", 0, 0, 0], ["O", "8b", 0.25, 0.25, 0.4993], ["O", "8c", 0, 0.1143, 0.7066], ["O", "8c", 0, 0.1213, 0.2746], ["O", "8c", 0, 0.2339, 0.9966], ["O", "8d", 0.1131, 0, 0.2937], ["O", "8d", 0.1159, 0, 0.7283], ["O", "8d", 0.2336, 0, 0.0018], ["O", "16e", 0.1191, 0.2471, 0.7488], ["O", "16e", 0.2482, 0.1185, 0.2497]], "relaxed_in": "r²SCAN+U (U = 2.3 eV on Co)", "starting_structure": "a calculated one from the Materials Project"}, "values": {"mean_charges_e": {"Sr": 1.63, "Co": 1.73, "O": -1.17}, "charges_of_unlike_sites_e": {"Co1": 1.65, "Co2": 1.71, "Co3": 1.73, "Co4": 1.75, "Co5": 1.74, "O1": -1.17, "O2": -1.21, "O3": -1.13, "O4": -1.18, "O5": -1.16, "O6": -1.15, "O7": -1.12, "O8": -1.17, "O9": -1.18, "O10": -1.18}, "mean_basin_volumes_Å3": {"Sr": 15.1, "Co": 7.4, "O": 12.0}}, "ground_state": {"method": "r²SCAN+U", "program": "our DFT code", "energy_above_hull_meV_per_atom": 57, "magnetic_order": "ferrimagnetic", "kind_of_order_is_decided_in_this_method": false}, "notes_on_the_results": {"notes": ["The remaining notes are on the crystal's structure and ground state.", "The crystal's structure is within 0.1 Å of space group I-42m.", "The crystal's relaxation began in space group I4/mmm with 39 atoms in the primitive cell, and didn't keep that symmetry.", "The magnetic order is undecided, since the lowest states are too close to rank with confidence.", "Against the structure on which the magnetic orders were first compared, the lowest one's relaxation shifts atoms by up to 0.13 Å.", "The crystal comes out as a metal with its U, which suits insulators: a U favours moments, and an order of charges or orbitals that would open a gap can be missed."]}, "run_times": {"this_property": ["Our DFT code, r²SCAN+U single point with Bader charges (39 atoms, 245 k-points, spin-polarised): 8.0 min on 16 vCPUs (AMD EPYC)."]}}